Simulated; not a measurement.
{"formula": "SnS2", "space_group": "Fd-3m", "property": "band gap under pressure", "method": {"name": "r²SCAN, from cells of slightly less and more volume with the shape and atoms relaxed, at 0 K", "program": "dft", "known_error": "In our tests of r²SCAN on nine mostly stiff crystals without moments, the gap's dE/d ln V was on average 1.0 eV from the measured one and its dE/dP 7 meV per GPa, though a soft crystal's error per GPa can be many times that."}, "notes": ["The slopes leave out spin–orbit coupling, which can change them.", "The remaining notes are on the crystal's structure and ground state.", "The gap in r²SCAN is typically 20 to 30% too narrow, by our tests."], "caution": "Some of these results are doubtful; see the notes after them.", "structure": {"origin_choice": 2, "cell": {"a": 10.44}, "sites": [["Sn", "16c", 0, 0, 0], ["S", "32e", 0.2469, 0.2469, 0.2469]], "relaxed_in": "r²SCAN", "starting_structure": "a calculated one from the Materials Project"}, "values": {"gap_slope_with_pressure_meV_per_GPa": -32.6, "gap_slope_with_log_volume_eV": 1.45, "least_direct_gap_slope_with_log_volume_eV": 0.72, "hydrostatic_bulk_modulus_GPa": 44.5}, "measured": ["Measured on SnS2 (berndtite, P-3m1): bulk modulus 29 GPa (single crystal, isothermal, linear P-V fit to 5 GPa, static compression).", "Measured on SnS2 (P-3m1): bulk modulus 27.9 GPa."], "ground_state": {"method": "r²SCAN", "program": "dft", "energy_above_hull_meV_per_atom": 0, "band_gap_eV": 1.54, "band_gap_with_spin_orbit_eV": 1.53, "magnetic_order": "none"}, "notes_on_the_results": {"notes": ["With 2% less and more volume (steps of 0.02 in ln V), and the shape and atoms relaxed, the pressure changes by +0.93 and −0.85 GPa, which is a bulk modulus of 44.5 GPa.", "The r²SCAN gap changes by −31 meV when squeezed and by +27 meV when stretched, so dE/d ln V is 1.45 eV and dE/dP is −32.6 meV per GPa.", "The least direct gap changes by −16 meV when squeezed and by +13 meV when stretched, so its dE/d ln V is 0.72 eV and its dE/dP is −16.2 meV per GPa.", "A slope of under 1 eV in the volume is within the method's error, so even its sign is unsure."]}, "run_times": {"this_property": ["r²SCAN relaxation in a fixed cell, 3 runs (12 atoms, 5×5×5 k-mesh): from 20 s (3 steps) to 26 s (4 steps) on 4 vCPUs (Intel Xeon), summing to 71 s.", "r²SCAN single point with band energies, 3 runs (12 atoms, 3×3×3 k-mesh, bands at 10 k-points): 5 to 6 s each on 4 vCPUs (Intel Xeon), summing to 17 s.", "Together these used 5.9 vCPU-minutes."]}}